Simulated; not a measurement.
{"material": "amorphous Nb₀.₇Si₀.₃O₂.₃₅ on 4H-SiC", "family": "amorphous insulators on GaN and silicon carbide", "design": {"channel": "4H-SiC", "host": "Nb", "guest": "Si", "share": 0.3, "nitrogen": 0}, "what": "one periodic stack of amorphous Nb₀.₇Si₀.₃O₂.₃₅ and 4H-SiC(0001), with two interfaces", "formula": "Nb20C120H24O80Si129", "method": "Quenched from the melt with the learned potential PET-MAD, and partly relaxed in r²SCAN with the channel's inner planes held. The barriers use this stack's line-up, HSE06 edges for the channel, and dielectric-dependent PBE0 edges for the vibrating glass. The channel is two mirrored halves, whose backs are capped with hydrogen and face each other across a gap.", "check_against_measurements": {"summary": "Barriers for holes were compared with 18 photoemission values from three groups, mostly of simple oxides on GaN. A change of insulator within one group's values was 0.63 eV off, against 1.03 eV for predicting no change, but among the metal oxides alone it was hardly better than predicting no change. Barriers for electrons failed the same check (1.6 eV off, no better than no change), and oxynitrides, the interface's own dipole and the other properties are unchecked.", "properties": {"barrier for holes": {"bar": "missed, with an error in a change of 0.63 eV, where 0.5 was allowed and predicting no change gives 1.03", "least_change_taken_as_resolved": "0.65 eV"}}, "failed": {"barrier for electrons": "an error in a change of 1.63 eV, against a bar of 0.50 and 1.60 for predicting no change"}}, "known_limit": "Against 12 measured cases on GaN and SiC, ten of this method's conduction edges were within about 0.8 eV, as often high as low. MgO's was about 3 eV too low, and that of an oxide of Al and Ti 1.5 eV too high. So a change in the barrier for electrons between insulators was no better than predicting none.", "caveats": ["By our own rule, a cell is partly crystallised if its cations' strongest Bragg peak is over half a perfect crystal's. Glassy ones have 0.15 to 0.4 of it, and some lie between.", "The hybrid's gaps of these glasses can miss those of real films by about 2 eV either way. Silica's is 9.9 eV against a measured 8.9 (Afanas'ev and Stesmans, 2000), and MgO's barriers on GaN are 2.3 eV for holes and 0.1 for electrons, against a measured 1.2 and 2.8 (Supardan and colleagues, 2019)."], "quench_ps": 13.8, "partly_crystallised": false, "strongest_bragg_peak_of_the_cations": 0.272, "barriers_ev": {"electrons": 0.014, "holes": 2.562}, "r2scan_gap_at_one_k_point_ev": 2.194, "largest_force_left_ev_angstrom": 0.1, "structure_from_learned_potential": {"lattice_angstrom": [[9.228, 5.328, 0.0], [-9.228, 5.328, 0.0], [0.0, 0.0, 47.983]], "sites_fractional": [["Si", 0.9922, 0.5034, 0.5739], ["Si", 0.1755, 0.8364, 0.574], ["Si", 0.9941, 0.0039, 0.5725], ["Si", 0.1668, 0.3362, 0.5712], ["Si", 0.3344, 0.6671, 0.5692], ["Si", 0.3322, 0.1714, 0.571], ["Si", 0.499, 0.5016, 0.5695], ["Si", 0.6636, 0.8371, 0.5691], ["Si", 0.5012, 0.0058, 0.57], ["Si", 0.6656, 0.3375, 0.5712], ["Si", 0.8298, 0.6685, 0.5702], ["Si", 0.8299, 0.1675, 0.5707], ["C", 0.1639, 0.6659, 0.5594], ["C", 0.3326, 0.0041, 0.5585], ["C", 0.1629, 0.1673, 0.5583], ["C", 0.3321, 0.5009, 0.5569], ["C", 0.4973, 0.8365, 0.5566], ["C", 0.4994, 0.3348, 0.5572], ["C", 0.665, 0.6696, 0.5575], ["C", 0.8316, 0.0026, 0.5568], ["C", 0.6666, 0.1715, 0.5578], ["C", 0.8316, 0.5031, 0.5575], ["C", 0.0031, 0.837, 0.561], ["C", 0.9988, 0.338, 0.5601], ["Si", 0.1653, 0.6662, 0.5193], ["Si", 0.3327, 0.0006, 0.519], ["Si", 0.1656, 0.1664, 0.5189], ["Si", 0.3329, 0.4998, 0.5181], ["Si", 0.4996, 0.834, 0.518], ["Si", 0.5, 0.3332, 0.5184], ["Si", 0.6664, 0.6668, 0.5183], ["Si", 0.8335, 0.0007, 0.5183], ["Si", 0.6666, 0.1675, 0.5186], ["Si", 0.8333, 0.5004, 0.5187], ["Si", 0.0014, 0.8344, 0.5198], ["Si", 1.0, 0.3347, 0.5195], ["C", 0.1667, 0.5, 0.5056], ["C", 0.3333, 0.8333, 0.5056], ["C", 0.1667, 1.0, 0.5056], ["C", 0.3333, 0.3333, 0.5056], ["C", 0.5, 0.6667, 0.5056], ["C", 0.5, 0.1667, 0.5056], ["C", 0.6667, 0.5, 0.5056], ["C", 0.8333, 0.8333, 0.5056], ["C", 0.6667, 1.0, 0.5056], ["C", 0.8333, 0.3333, 0.5056], ["C", 0.0, 0.6667, 0.5056], ["C", 0.0, 0.1667, 0.5056], ["Si", 0.1667, 0.5, 0.4662], ["Si", 0.3333, 0.8333, 0.4662], ["Si", 0.1667, 1.0, 0.4662], ["Si", 0.3333, 0.3333, 0.4662], ["Si", 0.5, 0.6667, 0.4662], ["Si", 0.5, 0.1667, 0.4662], ["Si", 0.6667, 0.5, 0.4662], ["Si", 0.8333, 0.8333, 0.4662], ["Si", 0.6667, 1.0, 0.4662], ["Si", 0.8333, 0.3333, 0.4662], ["Si", 0.0, 0.6667, 0.4662], ["Si", 0.0, 0.1667, 0.4662], ["C", 0.1667, 0.6667, 0.453], ["C", 0.3333, 0.0, 0.453], ["C", 0.1667, 0.1667, 0.453], ["C", 0.3333, 0.5, 0.453], ["C", 0.5, 0.8333, 0.453], ["C", 0.5, 0.3333, 0.453], ["C", 0.6667, 0.6667, 0.453], ["C", 0.8333, 0.0, 0.453], ["C", 0.6667, 0.1667, 0.453], ["C", 0.8333, 0.5, 0.453], ["C", 0.0, 0.8333, 0.453], ["C", 0.0, 0.3333, 0.453], ["Si", 0.1667, 0.6667, 0.4137], ["Si", 0.3333, 0.0, 0.4137], ["Si", 0.1667, 0.1667, 0.4137], ["Si", 0.3333, 0.5, 0.4137], ["Si", 0.5, 0.8333, 0.4137], ["Si", 0.5, 0.3333, 0.4137], ["Si", 0.6667, 0.6667, 0.4137], ["Si", 0.8333, 0.0, 0.4137], ["Si", 0.6667, 0.1667, 0.4137], ["Si", 0.8333, 0.5, 0.4137], ["Si", 0.0, 0.8333, 0.4137], ["Si", 0.0, 0.3333, 0.4137], ["C", 1.0, 0.5, 0.4007], ["C", 0.1667, 0.8333, 0.4007], ["C", 0.0, 0.0, 0.4007], ["C", 0.1667, 0.3333, 0.4007], ["C", 0.3333, 0.6667, 0.4007], ["C", 0.3333, 0.1667, 0.4007], ["C", 0.5, 0.5, 0.4007], ["C", 0.6667, 0.8333, 0.4007], ["C", 0.5, 1.0, 0.4007], ["C", 0.6667, 0.3333, 0.4007], ["C", 0.8333, 0.6667, 0.4007], ["C", 0.8333, 0.1667, 0.4007], ["Si", 1.0, 0.5, 0.3612], ["Si", 0.1667, 0.8333, 0.3612], ["Si", 0.0, 0.0, 0.3612], ["Si", 0.1667, 0.3333, 0.3612], ["Si", 0.3333, 0.6667, 0.3612], ["Si", 0.3333, 0.1667, 0.3612], ["Si", 0.5, 0.5, 0.3612], ["Si", 0.6667, 0.8333, 0.3612], ["Si", 0.5, 1.0, 0.3612], ["Si", 0.6667, 0.3333, 0.3612], ["Si", 0.8333, 0.6667, 0.3612], ["Si", 0.8333, 0.1667, 0.3612], ["C", 0.1667, 0.6667, 0.3481], ["C", 0.3333, 0.0, 0.3481], ["C", 0.1667, 0.1667, 0.3481], ["C", 0.3333, 0.5, 0.3481], ["C", 0.5, 0.8333, 0.3481], ["C", 0.5, 0.3333, 0.3481], ["C", 0.6667, 0.6667, 0.3481], ["C", 0.8333, 0.0, 0.3481], ["C", 0.6667, 0.1667, 0.3481], ["C", 0.8333, 0.5, 0.3481], ["C", 0.0, 0.8333, 0.3481], ["C", 0.0, 0.3333, 0.3481], ["H", 0.1667, 0.6667, 0.3258], ["H", 0.3333, 0.0, 0.3258], ["H", 0.1667, 0.1667, 0.3258], ["H", 0.3333, 0.5, 0.3258], ["H", 0.5, 0.8333, 0.3258], ["H", 0.5, 0.3333, 0.3258], ["H", 0.6667, 0.6667, 0.3258], ["H", 0.8333, 0.0, 0.3258], ["H", 0.6667, 0.1667, 0.3258], ["H", 0.8333, 0.5, 0.3258], ["H", 0.0, 0.8333, 0.3258], ["H", 0.0, 0.3333, 0.3258], ["Si", 0.9957, 0.4997, 0.9992], ["Si", 0.1728, 0.8417, 0.9982], ["Si", 0.0003, 0.0025, 0.0005], ["Si", 0.1709, 0.3403, 0.9997], ["Si", 0.3356, 0.6692, 0.0007], ["Si", 0.3351, 0.1708, 0.0013], ["Si", 0.4992, 0.5046, 1.0], ["Si", 0.6699, 0.8372, 0.0004], ["Si", 0.4996, 0.0042, 0.9997], ["Si", 0.6676, 0.3349, 0.0005], ["Si", 0.8321, 0.6635, 0.9987], ["Si", 0.8349, 0.1672, 0.001], ["C", 0.166, 0.6698, 0.0113], ["C", 0.3345, 0.0029, 0.0141], ["C", 0.167, 0.1699, 0.0128], ["C", 0.3349, 0.5037, 0.0144], ["C", 0.5024, 0.8379, 0.0125], ["C", 0.5016, 0.3379, 0.013], ["C", 0.6689, 0.6692, 0.0123], ["C", 0.8348, 0.0014, 0.0146], ["C", 0.6674, 0.1679, 0.0129], ["C", 0.8327, 0.5013, 0.0138], ["C", 0.001, 0.8334, 0.0112], ["C", 0.0011, 0.3361, 0.0126], ["Si", 0.1662, 0.6673, 0.0517], ["Si", 0.3333, 0.0, 0.0527], ["Si", 0.1665, 0.1673, 0.0523], ["Si", 0.3336, 0.5005, 0.0528], ["Si", 0.5006, 0.8343, 0.0522], ["Si", 0.5004, 0.3344, 0.0524], ["Si", 0.6672, 0.667, 0.0521], ["Si", 0.8335, 0.0001, 0.0531], ["Si", 0.6666, 0.1667, 0.0524], ["Si", 0.8333, 0.5004, 0.0526], ["Si", 0.0002, 0.8329, 0.0517], ["Si", 0.0003, 0.3341, 0.0522], ["C", 0.1667, 0.5, 0.0655], ["C", 0.3333, 0.8333, 0.0655], ["C", 0.1667, 1.0, 0.0655], ["C", 0.3333, 0.3333, 0.0655], ["C", 0.5, 0.6667, 0.0655], ["C", 0.5, 0.1667, 0.0655], ["C", 0.6667, 0.5, 0.0655], ["C", 0.8333, 0.8333, 0.0655], ["C", 0.6667, 1.0, 0.0655], ["C", 0.8333, 0.3333, 0.0655], ["C", 0.0, 0.6667, 0.0655], ["C", 0.0, 0.1667, 0.0655], ["Si", 0.1667, 0.5, 0.1049], ["Si", 0.3333, 0.8333, 0.1049], ["Si", 0.1667, 1.0, 0.1049], ["Si", 0.3333, 0.3333, 0.1049], ["Si", 0.5, 0.6667, 0.1049], ["Si", 0.5, 0.1667, 0.1049], ["Si", 0.6667, 0.5, 0.1049], ["Si", 0.8333, 0.8333, 0.1049], ["Si", 0.6667, 1.0, 0.1049], ["Si", 0.8333, 0.3333, 0.1049], ["Si", 0.0, 0.6667, 0.1049], ["Si", 0.0, 0.1667, 0.1049], ["C", 0.1667, 0.6667, 0.1181], ["C", 0.3333, 0.0, 0.1181], ["C", 0.1667, 0.1667, 0.1181], ["C", 0.3333, 0.5, 0.1181], ["C", 0.5, 0.8333, 0.1181], ["C", 0.5, 0.3333, 0.1181], ["C", 0.6667, 0.6667, 0.1181], ["C", 0.8333, 0.0, 0.1181], ["C", 0.6667, 0.1667, 0.1181], ["C", 0.8333, 0.5, 0.1181], ["C", 0.0, 0.8333, 0.1181], ["C", 0.0, 0.3333, 0.1181], ["Si", 0.1667, 0.6667, 0.1574], ["Si", 0.3333, 0.0, 0.1574], ["Si", 0.1667, 0.1667, 0.1574], ["Si", 0.3333, 0.5, 0.1574], ["Si", 0.5, 0.8333, 0.1574], ["Si", 0.5, 0.3333, 0.1574], ["Si", 0.6667, 0.6667, 0.1574], ["Si", 0.8333, 0.0, 0.1574], ["Si", 0.6667, 0.1667, 0.1574], ["Si", 0.8333, 0.5, 0.1574], ["Si", 0.0, 0.8333, 0.1574], ["Si", 0.0, 0.3333, 0.1574], ["C", 1.0, 0.5, 0.1704], ["C", 0.1667, 0.8333, 0.1704], ["C", 0.0, 0.0, 0.1704], ["C", 0.1667, 0.3333, 0.1704], ["C", 0.3333, 0.6667, 0.1704], ["C", 0.3333, 0.1667, 0.1704], ["C", 0.5, 0.5, 0.1704], ["C", 0.6667, 0.8333, 0.1704], ["C", 0.5, 1.0, 0.1704], ["C", 0.6667, 0.3333, 0.1704], ["C", 0.8333, 0.6667, 0.1704], ["C", 0.8333, 0.1667, 0.1704], ["Si", 1.0, 0.5, 0.2099], ["Si", 0.1667, 0.8333, 0.2099], ["Si", 0.0, 0.0, 0.2099], ["Si", 0.1667, 0.3333, 0.2099], ["Si", 0.3333, 0.6667, 0.2099], ["Si", 0.3333, 0.1667, 0.2099], ["Si", 0.5, 0.5, 0.2099], ["Si", 0.6667, 0.8333, 0.2099], ["Si", 0.5, 1.0, 0.2099], ["Si", 0.6667, 0.3333, 0.2099], ["Si", 0.8333, 0.6667, 0.2099], ["Si", 0.8333, 0.1667, 0.2099], ["C", 0.1667, 0.6667, 0.223], ["C", 0.3333, 0.0, 0.223], ["C", 0.1667, 0.1667, 0.223], ["C", 0.3333, 0.5, 0.223], ["C", 0.5, 0.8333, 0.223], ["C", 0.5, 0.3333, 0.223], ["C", 0.6667, 0.6667, 0.223], ["C", 0.8333, 0.0, 0.223], ["C", 0.6667, 0.1667, 0.223], ["C", 0.8333, 0.5, 0.223], ["C", 0.0, 0.8333, 0.223], ["C", 0.0, 0.3333, 0.223], ["H", 0.1667, 0.6667, 0.2453], ["H", 0.3333, 0.0, 0.2453], ["H", 0.1667, 0.1667, 0.2453], ["H", 0.3333, 0.5, 0.2453], ["H", 0.5, 0.8333, 0.2453], ["H", 0.5, 0.3333, 0.2453], ["H", 0.6667, 0.6667, 0.2453], ["H", 0.8333, 0.0, 0.2453], ["H", 0.6667, 0.1667, 0.2453], ["H", 0.8333, 0.5, 0.2453], ["H", 0.0, 0.8333, 0.2453], ["H", 0.0, 0.3333, 0.2453], ["O", 0.484, 0.8122, 0.6989], ["O", 0.6606, 0.1102, 0.7111], ["Nb", 0.2573, 0.0592, 0.703], ["Nb", 0.321, 0.4101, 0.7264], ["O", 0.5752, 0.9131, 0.6483], ["Nb", 0.9708, 0.2979, 0.8032], ["O", 0.1905, 0.3624, 0.9664], ["O", 0.7569, 0.0694, 0.8674], ["O", 0.8543, 0.0898, 0.7967], ["O", 0.1964, 0.9967, 0.7819], ["O", 0.783, 0.8933, 0.6999], ["Si", 0.3258, 0.7894, 0.6911], ["O", 0.8317, 0.6671, 0.7083], ["O", 0.8184, 0.1519, 0.6045], ["O", 0.2056, 0.6835, 0.7122], ["O", 0.0473, 0.3008, 0.8896], ["O", 0.1942, 0.3431, 0.6051], ["O", 0.2852, 0.7361, 0.6587], ["O", 0.3732, 0.0826, 0.9202], ["Nb", 0.7267, 0.3385, 0.8458], ["O", 0.1621, 0.4264, 0.7201], ["O", 0.16, 0.5056, 0.9261], ["O", 0.4182, 0.3124, 0.8704], ["O", 0.5965, 0.9816, 0.8211], ["O", 0.345, 0.267, 0.8179], ["Nb", 0.8042, 0.5899, 0.743], ["O", 0.8834, 0.4001, 0.868], ["Nb", 0.1441, 0.5724, 0.746], ["Nb", 0.8631, 0.1738, 0.8995], ["Si", 0.5952, 0.0051, 0.8542], ["O", 0.6749, 0.3554, 0.605], ["O", 0.4861, 0.8573, 0.8702], ["O", 0.8088, 0.6547, 0.6047], ["Nb", 0.8992, 0.8115, 0.6779], ["O", 0.8348, 0.1446, 0.9672], ["O", 0.4033, 0.1174, 0.7378], ["O", 0.3753, 0.5372, 0.8102], ["Nb", 0.3847, 0.8309, 0.626], ["Si", 0.1207, 0.8523, 0.7618], ["O", 0.641, 0.4104, 0.9153], ["O", 0.2244, 0.2113, 0.7175], ["O", 0.3401, 0.1625, 0.9674], ["Si", 0.4087, 0.686, 0.8794], ["O", 0.4648, 0.4695, 0.6976], ["Nb", 0.7991, 0.9945, 0.6273], ["Nb", 0.0634, 0.5001, 0.8954], ["O", 0.0917, 0.422, 0.7753], ["O", 0.5741, 0.1479, 0.8575], ["Nb", 0.3405, 0.5209, 0.9427], ["O", 0.6422, 0.598, 0.7537], ["Nb", 0.4454, 0.2852, 0.9067], ["O", 0.2182, 0.8358, 0.6072], ["O", 0.6396, 0.4486, 0.656], ["O", 0.3694, 0.3524, 0.7629], ["Si", 0.8373, 0.0023, 0.955], ["Si", 0.34, 0.3456, 0.6168], ["Nb", 0.5084, 0.6154, 0.7806], ["O", 0.3522, 0.6756, 0.6038], ["Si", 0.6805, 0.9858, 0.7926], ["O", 0.5319, 0.2096, 0.7846], ["Nb", 0.8059, 0.5211, 0.6295], ["O", 0.0767, 0.327, 0.8319], ["O", 0.5006, 0.0037, 0.604], ["O", 0.9206, 0.6655, 0.6569], ["O", 0.4337, 0.6578, 0.9117], ["O", 0.1369, 0.9138, 0.7302], ["O", 0.6244, 0.8163, 0.786], ["O", 0.6929, 0.8576, 0.9662], ["O", 0.5991, 0.5339, 0.8055], ["O", 0.3344, 0.1979, 0.6049], ["O", 0.9449, 0.7457, 0.766], ["Nb", 0.8152, 0.4832, 0.9415], ["O", 0.6744, 0.3381, 0.9666], ["O", 0.9586, 0.527, 0.7422], ["O", 0.9657, 0.4899, 0.9656], ["O", 0.3567, 0.3638, 0.6496], ["O", 0.3386, 0.9465, 0.69], ["O", 0.3738, 0.5914, 0.7513], ["O", 0.085, 0.9707, 0.6786], ["O", 0.2015, 0.8775, 0.964], ["O", 0.9602, 0.5837, 0.912], ["O", 0.9812, 0.0021, 0.9664], ["O", 0.2328, 0.625, 0.8749], ["O", 0.9616, 0.51, 0.608], ["Nb", 0.4674, 0.4577, 0.8356], ["Si", 0.4811, 0.3771, 0.6714], ["O", 0.8059, 0.8345, 0.6482], ["O", 0.6591, 0.845, 0.6028], ["O", 0.3407, 0.36, 0.9213], ["O", 0.8226, 0.6359, 0.9641], ["Si", 0.3467, 0.0273, 0.9525], ["Nb", 0.3559, 0.193, 0.7834], ["Nb", 0.671, 0.9687, 0.6876], ["O", 0.4819, 0.4862, 0.6033], ["O", 0.6896, 0.3724, 0.7397], ["O", 0.4886, 0.5156, 0.9661], ["O", 0.9663, 0.0099, 0.6061], ["O", 0.1951, 0.7514, 0.7662], ["Nb", 0.5949, 0.1737, 0.7434], ["O", 0.6379, 0.0532, 0.7665], ["O", 0.8455, 0.0183, 0.9216], ["O", 0.4822, 0.0129, 0.9655], ["O", 0.8275, 0.0936, 0.6613], ["O", 0.4224, 0.2147, 0.6827], ["O", 0.6614, 0.4637, 0.8481], ["O", 0.4685, 0.5989, 0.8609], ["O", 0.8258, 0.2961, 0.9192], ["O", 0.3457, 0.6664, 0.967], ["O", 0.8196, 0.3441, 0.8117]]}, "structure_after_r2scan": {"lattice_angstrom": [[9.228, 5.328, 0.0], [-9.228, 5.328, 0.0], [0.0, 0.0, 47.983]], "sites_fractional": [["Si", 0.9926, 0.4992, 0.5732], ["Si", 0.1748, 0.8333, 0.5737], ["Si", 0.9953, 0.001, 0.5722], ["Si", 0.1675, 0.3333, 0.5713], ["Si", 0.3352, 0.6651, 0.5689], ["Si", 0.3324, 0.1684, 0.5707], ["Si", 0.4987, 0.4984, 0.5697], ["Si", 0.6647, 0.8336, 0.5694], ["Si", 0.5018, 0.0022, 0.5702], ["Si", 0.665, 0.3333, 0.5705], ["Si", 0.8291, 0.6642, 0.5706], ["Si", 0.8305, 0.164, 0.5709], ["C", 0.1643, 0.6637, 0.5593], ["C", 0.3332, 0.0014, 0.5587], ["C", 0.1634, 0.165, 0.5581], ["C", 0.3324, 0.4988, 0.557], ["C", 0.4988, 0.8342, 0.5567], ["C", 0.4994, 0.3325, 0.5571], ["C", 0.665, 0.6662, 0.5577], ["C", 0.832, 0.9997, 0.5569], ["C", 0.6671, 0.1679, 0.5578], ["C", 0.8316, 0.5002, 0.5574], ["C", 0.0025, 0.8335, 0.5612], ["C", 0.9993, 0.3345, 0.5601], ["Si", 0.1655, 0.6659, 0.5192], ["Si", 0.3329, 0.0001, 0.519], ["Si", 0.1656, 0.166, 0.5189], ["Si", 0.3329, 0.4995, 0.5182], ["Si", 0.5, 0.8337, 0.518], ["Si", 0.5001, 0.333, 0.5183], ["Si", 0.6662, 0.6662, 0.5184], ["Si", 0.8334, 0.0002, 0.5183], ["Si", 0.6667, 0.1668, 0.5186], ["Si", 0.8332, 0.4999, 0.5185], ["Si", 0.0012, 0.8336, 0.5197], ["Si", 0.0, 0.3338, 0.5194], ["C", 0.1667, 0.5, 0.5056], ["C", 0.3333, 0.8333, 0.5056], ["C", 0.1667, 1.0, 0.5056], ["C", 0.3333, 0.3333, 0.5056], ["C", 0.5, 0.6667, 0.5056], ["C", 0.5, 0.1667, 0.5056], ["C", 0.6667, 0.5, 0.5056], ["C", 0.8333, 0.8333, 0.5056], ["C", 0.6667, 1.0, 0.5056], ["C", 0.8333, 0.3333, 0.5056], ["C", 0.0, 0.6667, 0.5056], ["C", 0.0, 0.1667, 0.5056], ["Si", 0.1667, 0.5, 0.4662], ["Si", 0.3333, 0.8333, 0.4662], ["Si", 0.1667, 1.0, 0.4662], ["Si", 0.3333, 0.3333, 0.4662], ["Si", 0.5, 0.6667, 0.4662], ["Si", 0.5, 0.1667, 0.4662], ["Si", 0.6667, 0.5, 0.4662], ["Si", 0.8333, 0.8333, 0.4662], ["Si", 0.6667, 1.0, 0.4662], ["Si", 0.8333, 0.3333, 0.4662], ["Si", 0.0, 0.6667, 0.4662], ["Si", 0.0, 0.1667, 0.4662], ["C", 0.1667, 0.6667, 0.453], ["C", 0.3333, 0.0, 0.453], ["C", 0.1667, 0.1667, 0.453], ["C", 0.3333, 0.5, 0.453], ["C", 0.5, 0.8333, 0.453], ["C", 0.5, 0.3333, 0.453], ["C", 0.6667, 0.6667, 0.453], ["C", 0.8333, 0.0, 0.453], ["C", 0.6667, 0.1667, 0.453], ["C", 0.8333, 0.5, 0.453], ["C", 0.0, 0.8333, 0.453], ["C", 0.0, 0.3333, 0.453], ["Si", 0.1667, 0.6667, 0.4137], ["Si", 0.3333, 0.0, 0.4137], ["Si", 0.1667, 0.1667, 0.4137], ["Si", 0.3333, 0.5, 0.4137], ["Si", 0.5, 0.8333, 0.4137], ["Si", 0.5, 0.3333, 0.4137], ["Si", 0.6667, 0.6667, 0.4137], ["Si", 0.8333, 0.0, 0.4137], ["Si", 0.6667, 0.1667, 0.4137], ["Si", 0.8333, 0.5, 0.4137], ["Si", 0.0, 0.8333, 0.4137], ["Si", 0.0, 0.3333, 0.4137], ["C", 1.0, 0.5, 0.4007], ["C", 0.1667, 0.8333, 0.4007], ["C", 0.0, 0.0, 0.4007], ["C", 0.1667, 0.3333, 0.4007], ["C", 0.3333, 0.6667, 0.4007], ["C", 0.3333, 0.1667, 0.4007], ["C", 0.5, 0.5, 0.4007], ["C", 0.6667, 0.8333, 0.4007], ["C", 0.5, 1.0, 0.4007], ["C", 0.6667, 0.3333, 0.4007], ["C", 0.8333, 0.6667, 0.4007], ["C", 0.8333, 0.1667, 0.4007], ["Si", 1.0, 0.5, 0.3612], ["Si", 0.1667, 0.8333, 0.3612], ["Si", 0.0, 0.0, 0.3612], ["Si", 0.1667, 0.3333, 0.3612], ["Si", 0.3333, 0.6667, 0.3612], ["Si", 0.3333, 0.1667, 0.3612], ["Si", 0.5, 0.5, 0.3612], ["Si", 0.6667, 0.8333, 0.3612], ["Si", 0.5, 1.0, 0.3612], ["Si", 0.6667, 0.3333, 0.3612], ["Si", 0.8333, 0.6667, 0.3612], ["Si", 0.8333, 0.1667, 0.3612], ["C", 0.1667, 0.6667, 0.3481], ["C", 0.3333, 0.0, 0.3481], ["C", 0.1667, 0.1667, 0.3481], ["C", 0.3333, 0.5, 0.3481], ["C", 0.5, 0.8333, 0.3481], ["C", 0.5, 0.3333, 0.3481], ["C", 0.6667, 0.6667, 0.3481], ["C", 0.8333, 0.0, 0.3481], ["C", 0.6667, 0.1667, 0.3481], ["C", 0.8333, 0.5, 0.3481], ["C", 0.0, 0.8333, 0.3481], ["C", 0.0, 0.3333, 0.3481], ["H", 0.1667, 0.6667, 0.3258], ["H", 0.3333, 0.0, 0.3258], ["H", 0.1667, 0.1667, 0.3258], ["H", 0.3333, 0.5, 0.3258], ["H", 0.5, 0.8333, 0.3258], ["H", 0.5, 0.3333, 0.3258], ["H", 0.6667, 0.6667, 0.3258], ["H", 0.8333, 0.0, 0.3258], ["H", 0.6667, 0.1667, 0.3258], ["H", 0.8333, 0.5, 0.3258], ["H", 0.0, 0.8333, 0.3258], ["H", 0.0, 0.3333, 0.3258], ["Si", 0.9955, 0.4973, 0.9994], ["Si", 0.1716, 0.8385, 0.9986], ["Si", 0.9998, 0.0001, 0.0007], ["Si", 0.1697, 0.3368, 0.0001], ["Si", 0.3351, 0.6664, 0.0004], ["Si", 0.3347, 0.1679, 0.0014], ["Si", 0.4989, 0.5017, 0.0002], ["Si", 0.6692, 0.8348, 0.0006], ["Si", 0.4992, 0.0012, 0.0002], ["Si", 0.6672, 0.3318, 0.0007], ["Si", 0.8313, 0.6611, 0.9987], ["Si", 0.8341, 0.1644, 0.0012], ["C", 0.1659, 0.6673, 0.0112], ["C", 0.3339, 0.0007, 0.0143], ["C", 0.167, 0.1674, 0.0128], ["C", 0.3342, 0.5012, 0.0144], ["C", 0.5014, 0.8349, 0.0126], ["C", 0.5011, 0.3353, 0.0129], ["C", 0.6683, 0.6669, 0.0123], ["C", 0.8343, 0.9992, 0.0148], ["C", 0.6671, 0.1654, 0.0131], ["C", 0.8325, 0.4992, 0.0138], ["C", 0.0003, 0.8312, 0.0112], ["C", 0.0005, 0.3338, 0.0126], ["Si", 0.1662, 0.6668, 0.0517], ["Si", 0.3332, 0.9997, 0.0528], ["Si", 0.1665, 0.1668, 0.0524], ["Si", 0.3334, 0.5001, 0.0528], ["Si", 0.5004, 0.8337, 0.0523], ["Si", 0.5003, 0.3339, 0.0524], ["Si", 0.6672, 0.6666, 0.0521], ["Si", 0.8334, 0.9997, 0.0531], ["Si", 0.6665, 0.1662, 0.0525], ["Si", 0.8332, 0.5, 0.0526], ["Si", 0.9999, 0.8323, 0.0517], ["Si", 0.0002, 0.3336, 0.0522], ["C", 0.1667, 0.5, 0.0655], ["C", 0.3333, 0.8333, 0.0655], ["C", 0.1667, 1.0, 0.0655], ["C", 0.3333, 0.3333, 0.0655], ["C", 0.5, 0.6667, 0.0655], ["C", 0.5, 0.1667, 0.0655], ["C", 0.6667, 0.5, 0.0655], ["C", 0.8333, 0.8333, 0.0655], ["C", 0.6667, 1.0, 0.0655], ["C", 0.8333, 0.3333, 0.0655], ["C", 0.0, 0.6667, 0.0655], ["C", 0.0, 0.1667, 0.0655], ["Si", 0.1667, 0.5, 0.1049], ["Si", 0.3333, 0.8333, 0.1049], ["Si", 0.1667, 1.0, 0.1049], ["Si", 0.3333, 0.3333, 0.1049], ["Si", 0.5, 0.6667, 0.1049], ["Si", 0.5, 0.1667, 0.1049], ["Si", 0.6667, 0.5, 0.1049], ["Si", 0.8333, 0.8333, 0.1049], ["Si", 0.6667, 1.0, 0.1049], ["Si", 0.8333, 0.3333, 0.1049], ["Si", 0.0, 0.6667, 0.1049], ["Si", 0.0, 0.1667, 0.1049], ["C", 0.1667, 0.6667, 0.1181], ["C", 0.3333, 0.0, 0.1181], ["C", 0.1667, 0.1667, 0.1181], ["C", 0.3333, 0.5, 0.1181], ["C", 0.5, 0.8333, 0.1181], ["C", 0.5, 0.3333, 0.1181], ["C", 0.6667, 0.6667, 0.1181], ["C", 0.8333, 0.0, 0.1181], ["C", 0.6667, 0.1667, 0.1181], ["C", 0.8333, 0.5, 0.1181], ["C", 0.0, 0.8333, 0.1181], ["C", 0.0, 0.3333, 0.1181], ["Si", 0.1667, 0.6667, 0.1574], ["Si", 0.3333, 0.0, 0.1574], ["Si", 0.1667, 0.1667, 0.1574], ["Si", 0.3333, 0.5, 0.1574], ["Si", 0.5, 0.8333, 0.1574], ["Si", 0.5, 0.3333, 0.1574], ["Si", 0.6667, 0.6667, 0.1574], ["Si", 0.8333, 0.0, 0.1574], ["Si", 0.6667, 0.1667, 0.1574], ["Si", 0.8333, 0.5, 0.1574], ["Si", 0.0, 0.8333, 0.1574], ["Si", 0.0, 0.3333, 0.1574], ["C", 1.0, 0.5, 0.1704], ["C", 0.1667, 0.8333, 0.1704], ["C", 0.0, 0.0, 0.1704], ["C", 0.1667, 0.3333, 0.1704], ["C", 0.3333, 0.6667, 0.1704], ["C", 0.3333, 0.1667, 0.1704], ["C", 0.5, 0.5, 0.1704], ["C", 0.6667, 0.8333, 0.1704], ["C", 0.5, 1.0, 0.1704], ["C", 0.6667, 0.3333, 0.1704], ["C", 0.8333, 0.6667, 0.1704], ["C", 0.8333, 0.1667, 0.1704], ["Si", 1.0, 0.5, 0.2099], ["Si", 0.1667, 0.8333, 0.2099], ["Si", 0.0, 0.0, 0.2099], ["Si", 0.1667, 0.3333, 0.2099], ["Si", 0.3333, 0.6667, 0.2099], ["Si", 0.3333, 0.1667, 0.2099], ["Si", 0.5, 0.5, 0.2099], ["Si", 0.6667, 0.8333, 0.2099], ["Si", 0.5, 1.0, 0.2099], ["Si", 0.6667, 0.3333, 0.2099], ["Si", 0.8333, 0.6667, 0.2099], ["Si", 0.8333, 0.1667, 0.2099], ["C", 0.1667, 0.6667, 0.223], ["C", 0.3333, 0.0, 0.223], ["C", 0.1667, 0.1667, 0.223], ["C", 0.3333, 0.5, 0.223], ["C", 0.5, 0.8333, 0.223], ["C", 0.5, 0.3333, 0.223], ["C", 0.6667, 0.6667, 0.223], ["C", 0.8333, 0.0, 0.223], ["C", 0.6667, 0.1667, 0.223], ["C", 0.8333, 0.5, 0.223], ["C", 0.0, 0.8333, 0.223], ["C", 0.0, 0.3333, 0.223], ["H", 0.1667, 0.6667, 0.2453], ["H", 0.3333, 0.0, 0.2453], ["H", 0.1667, 0.1667, 0.2453], ["H", 0.3333, 0.5, 0.2453], ["H", 0.5, 0.8333, 0.2453], ["H", 0.5, 0.3333, 0.2453], ["H", 0.6667, 0.6667, 0.2453], ["H", 0.8333, 0.0, 0.2453], ["H", 0.6667, 0.1667, 0.2453], ["H", 0.8333, 0.5, 0.2453], ["H", 0.0, 0.8333, 0.2453], ["H", 0.0, 0.3333, 0.2453], ["O", 0.4989, 0.7801, 0.6975], ["O", 0.6643, 0.0842, 0.7111], ["Nb", 0.2631, 0.0269, 0.7033], ["Nb", 0.3222, 0.3729, 0.7266], ["O", 0.5855, 0.9094, 0.6487], ["Nb", 0.9699, 0.2567, 0.8015], ["O", 0.1883, 0.3553, 0.9665], ["O", 0.7497, 0.0368, 0.8677], ["O", 0.858, 0.0493, 0.7946], ["O", 0.2038, 0.9592, 0.7819], ["O", 0.7936, 0.8747, 0.6998], ["Si", 0.3427, 0.7639, 0.691], ["O", 0.8344, 0.6446, 0.7082], ["O", 0.8201, 0.1471, 0.605], ["O", 0.2246, 0.6515, 0.7118], ["O", 0.0464, 0.2831, 0.89], ["O", 0.1945, 0.3382, 0.6053], ["O", 0.2945, 0.7211, 0.6585], ["O", 0.3708, 0.0692, 0.9205], ["Nb", 0.7192, 0.2967, 0.8435], ["O", 0.1633, 0.3872, 0.719], ["O", 0.1543, 0.4956, 0.9265], ["O", 0.4098, 0.2848, 0.871], ["O", 0.6041, 0.9385, 0.8203], ["O", 0.3457, 0.2296, 0.8178], ["Nb", 0.8131, 0.5614, 0.7421], ["O", 0.867, 0.3524, 0.868], ["Nb", 0.1501, 0.5369, 0.7448], ["Nb", 0.8586, 0.1604, 0.8984], ["Si", 0.5927, 0.9676, 0.8527], ["O", 0.6716, 0.3435, 0.6045], ["O", 0.477, 0.822, 0.8683], ["O", 0.8068, 0.6434, 0.605], ["Nb", 0.902, 0.7915, 0.6772], ["O", 0.8333, 0.1404, 0.9674], ["O", 0.412, 0.0942, 0.7385], ["O", 0.372, 0.4964, 0.8092], ["Nb", 0.3804, 0.8257, 0.6257], ["Si", 0.1285, 0.8157, 0.7617], ["O", 0.6341, 0.3973, 0.9164], ["O", 0.2264, 0.1717, 0.7196], ["O", 0.3404, 0.1565, 0.9674], ["Si", 0.3969, 0.6525, 0.8782], ["O", 0.4669, 0.4327, 0.6985], ["Nb", 0.8042, 0.9895, 0.6268], ["Nb", 0.0548, 0.4782, 0.896], ["O", 0.0904, 0.3833, 0.7736], ["O", 0.565, 0.1071, 0.8535], ["Nb", 0.3385, 0.5102, 0.9434], ["O", 0.6469, 0.5576, 0.754], ["Nb", 0.4407, 0.2703, 0.9079], ["O", 0.2175, 0.8308, 0.6074], ["O", 0.6373, 0.4246, 0.6558], ["O", 0.3759, 0.321, 0.7635], ["Si", 0.8362, 0.9989, 0.9552], ["Si", 0.3391, 0.338, 0.6169], ["Nb", 0.51, 0.573, 0.7804], ["O", 0.354, 0.6742, 0.6036], ["Si", 0.6838, 0.9444, 0.7913], ["O", 0.5368, 0.1761, 0.786], ["Nb", 0.8043, 0.5043, 0.6284], ["O", 0.0737, 0.2827, 0.8304], ["O", 0.5033, 0.9961, 0.6043], ["O", 0.9169, 0.6425, 0.6568], ["O", 0.4256, 0.6352, 0.9108], ["O", 0.1471, 0.8773, 0.7302], ["O", 0.6283, 0.7759, 0.7843], ["O", 0.692, 0.8543, 0.9664], ["O", 0.5978, 0.4972, 0.8061], ["O", 0.3338, 0.1914, 0.6046], ["O", 0.9519, 0.7112, 0.766], ["Nb", 0.8146, 0.4782, 0.942], ["O", 0.6748, 0.332, 0.9667], ["O", 0.9688, 0.502, 0.7388], ["O", 0.9663, 0.4874, 0.9655], ["O", 0.3558, 0.3469, 0.6499], ["O", 0.3583, 0.9226, 0.6926], ["O", 0.3743, 0.5516, 0.7508], ["O", 0.0946, 0.941, 0.6787], ["O", 0.1993, 0.8714, 0.9643], ["O", 0.9489, 0.5649, 0.9106], ["O", 0.9802, 0.9995, 0.9666], ["O", 0.2218, 0.5935, 0.8738], ["O", 0.9619, 0.5012, 0.6073], ["Nb", 0.4609, 0.4188, 0.8361], ["Si", 0.4786, 0.3479, 0.6705], ["O", 0.8179, 0.8269, 0.6479], ["O", 0.6627, 0.8373, 0.6031], ["O", 0.3356, 0.346, 0.9219], ["O", 0.8214, 0.6316, 0.964], ["Si", 0.3452, 0.0191, 0.9531], ["Nb", 0.3607, 0.1573, 0.7832], ["Nb", 0.6795, 0.9486, 0.6869], ["O", 0.4803, 0.4798, 0.6036], ["O", 0.7034, 0.3408, 0.7416], ["O", 0.4886, 0.5101, 0.9662], ["O", 0.9713, 0.0066, 0.6059], ["O", 0.2004, 0.7127, 0.7662], ["Nb", 0.6022, 0.1429, 0.744], ["O", 0.6356, 0.0133, 0.7663], ["O", 0.8426, 0.01, 0.9218], ["O", 0.4813, 0.0068, 0.966], ["O", 0.8401, 0.0804, 0.6618], ["O", 0.4157, 0.1816, 0.6805], ["O", 0.652, 0.4196, 0.8479], ["O", 0.4554, 0.5616, 0.8604], ["O", 0.8286, 0.2841, 0.9194], ["O", 0.3444, 0.6594, 0.9666], ["O", 0.8235, 0.3071, 0.8104]]}, "definitions": "The barrier for holes is the channel's valence edge less the insulator's, and that for electrons is the insulator's conduction edge less the channel's. By our own rule, the glass's valence edge passes over one filled level for every 20 anions, which in oxides usually puts it 0.2 to 0.7 eV under the highest, and with nitrogen can put it further. Its conduction edge passes over up to as many empty levels that are spread over fewer than ten atoms.", "run_times": ["r²SCAN and HSE06 on the channel's crystal (8 atoms): 8 s on 16 vCPUs (Intel Xeon).", "melt, quench and vibrations of the glass with PET-MAD, 6 runs (104 atoms): 1,826 to 2,383 s each on 4 vCPUs (AMD EPYC, Intel Xeon).", "r²SCAN relaxation of the glass in the DFT code, 6 runs (104 atoms): 190 to 416 s each on 16 vCPUs (AMD EPYC).", "levels of the glass in the DFT code, once with HSE06 and twice with dielectric-dependent PBE0, 6 runs (104 atoms): 345 to 528 s each on 16 vCPUs (AMD EPYC).", "melt and quench of the insulator on the channel with PET-MAD, 10 runs (277 atoms): 745 to 1,932 s each on 16 vCPUs (AMD EPYC, Intel Xeon).", "r²SCAN relaxation of the stack in the DFT code, 10 runs (373 atoms): 228 to 494 s each on 16 vCPUs (AMD EPYC, Intel Xeon)."]}